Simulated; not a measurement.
{"formula": "Hf2N2S", "space_group": "Immm", "property": "Seebeck coefficient against doping and temperature", "of": {"carriers": "electrons"}, "method": {"name": "Boltzmann equation at a constant relaxation time, on HSE06's bands with spin–orbit coupling", "program": "The DFT code and BoltzTraP2 26.3.1", "known_error": "In our only tests with gaps over 1 eV in r²SCAN, on three oxides and TiCoSb, whose gaps reach 2.2 eV, it fell short of all 14 measured coefficients, typically by a third. Our tests had bands that were fitted to HSE06's levels at fewer k-points."}, "notes": ["Each mass is that of one parabolic band with as many electrons and the same conductivity or Seebeck coefficient.", "The values without an axis are for grains of all orientations side by side.", "While one sign of carrier conducts, the coefficient depends on how the relaxation time changes with energy, and not on its length. The second set of values has scattering in proportion to the density of states, which in doped crystals missed measurements by more, nearly always falling short, and sometimes had the wrong sign.", "Doping only moves the Fermi level in the static crystal's bands, which is crude at 10²¹ per cm³. Phonon drag and polarons are left out, and whether the crystal can be so doped or so heated isn't calculated.", "The remaining notes are on the crystal's structure and ground state.", "A real form can lie above another if it is made at high pressure or temperature. DFT can also misrank two forms, as r²SCAN puts rutile above anatase, and hcp Co above bcc.", "The gap in r²SCAN is typically 20 to 30% too narrow, by our tests."], "caution": "The crystal's structure or ground state is in some doubt; see the notes after the results.", "values": {"net_doping_per_cm3": [1e+18, 1e+19, 1e+20, 1e+21], "seebeck_coefficient_microvolt_per_K": {"300 K": [-530, -335, -161, -68], "600 K": [-650, -452, -263, -121], "900 K": [-724, -526, -332, -164]}, "seebeck_coefficient_with_scattering_by_density_of_states_microvolt_per_K": {"300 K": [-451, -258, -101, -11], "600 K": [-561, -364, -178, -43], "900 K": [-628, -430, -237, -78]}, "seebeck_coefficient_by_axis_microvolt_per_K": {"a": {"300 K": [-532, -336, -162, -73], "600 K": [-656, -459, -271, -132], "900 K": [-735, -537, -343, -174]}, "b": {"300 K": [-527, -332, -158, -49], "600 K": [-633, -435, -244, -93], "900 K": [-696, -498, -304, -134]}, "c": {"300 K": [-560, -365, -203, -124], "600 K": [-755, -557, -367, -181], "900 K": [-814, -616, -418, -218]}}, "conductivity_over_relaxation_time_1e18_per_ohm_m_s": {"300 K": [0.05, 0.5, 4.7, 37], "600 K": [0.043, 0.43, 4.1, 35], "900 K": [0.037, 0.37, 3.6, 32]}, "conductivity_over_relaxation_time_by_axis_1e18_per_ohm_m_s": {"a": {"300 K": [0.065, 0.65, 6.1, 50], "600 K": [0.057, 0.57, 5.5, 49], "900 K": [0.051, 0.51, 5.0, 46]}, "b": {"300 K": [0.081, 0.81, 7.5, 49], "600 K": [0.065, 0.64, 6.1, 44], "900 K": [0.05, 0.5, 4.8, 37]}, "c": {"300 K": [0.0045, 0.045, 0.45, 11], "600 K": [0.0068, 0.068, 0.72, 11], "900 K": [0.0094, 0.094, 0.97, 12]}}, "fermi_level_above_the_conduction_band_bottom_eV": {"300 K": [-0.09, -0.03, 0.05, 0.21], "600 K": [-0.25, -0.13, 0.0, 0.18], "900 K": [-0.44, -0.26, -0.08, 0.15]}, "conductivity_mass_in_electron_masses": {"300 K": [0.56, 0.56, 0.6, 0.77], "600 K": [0.66, 0.66, 0.68, 0.81], "900 K": [0.76, 0.77, 0.78, 0.89]}, "seebeck_mass_in_electron_masses": {"300 K": [1.3, 1.3, 1.5, 2.3], "600 K": [1.7, 1.7, 1.8, 2.3], "900 K": [2.0, 2.0, 2.0, 2.3]}, "highest_power_factor_over_relaxation_time_1e10_W_per_m_K2_s": {"300 K": 17, "600 K": 51, "900 K": 86}, "doping_at_that_power_factor_per_cm3": {"300 K": 1e+21, "600 K": 1e+21, "900 K": 1e+21}, "seebeck_coefficient_at_that_power_factor_microvolt_per_K": {"300 K": -68, "600 K": -121, "900 K": -164}, "with_a_coefficient_of_at_least_100_microvolt_per_K": {"highest_power_factor_over_relaxation_time_1e10_W_per_m_K2_s": {"300 K": 13}, "doping_at_that_power_factor_per_cm3": {"300 K": 2e+20}, "seebeck_coefficient_at_that_power_factor_microvolt_per_K": {"300 K": -122}}, "gap_of_these_bands_eV": 3.2}, "structure": {"cell": {"a": 3.504, "b": 4.13, "c": 11.454}, "sites": [["Hf", "4i", 0, 0, 0.174], ["N", "4j", 0.5, 0, 0.2786], ["S", "2b", 0, 0.5, 0.5]], "relaxed_in": "r²SCAN", "starting_structure": "a calculated one from the Materials Project"}, "ground_state": {"method": "r²SCAN", "program": "dft", "energy_above_hull_meV_per_atom": 44, "magnetic_order": "none"}, "notes_on_the_results": {"notes": ["HSE06's levels were calculated at every k-point. A rough fit to them, from r²SCAN's bands, served only to choose the first of those k-points.", "The bands have a gap of 3.20 eV, against a gap of 2.48 eV in r²SCAN with spin–orbit coupling.", "Within 0.3 eV of their bottom, the conduction bands have minima at Γ (one valley), at the zone-boundary point k = (0, 0, 1) (one valley, 0.03 eV higher), at the zone-boundary point k = (0, 0, 1) (one valley, 0.07 eV higher), at a point near k = (0.19, 0.19, 1) (4 valleys, 0.17 eV higher) and further off at other points. Here k is in the reciprocal axes of the conventional cell. Valleys with a barrier of under 15 meV between them count as one. Where two bands cross, the interpolation can make the crossing look like a valley.", "The sums count the calculated bands' states within 1.2 eV of the band edges, with BoltzTraP2's limit on the Fermi function's argument (fd._FD_XMAX) set to 60. For the second set, our script finds the mean squared velocity at each energy in bins of 0.005 meV, on up to eight randomly shifted k-meshes.", "BoltzTraP2 interpolated the bands from 360 k-points that symmetry leaves distinct, and misses further points near the edges by about 1 meV. As a check, the sums were repeated with those further points in the interpolation, with other random shifts. That changes the given tables of Seebeck coefficients and conductivities by 2% or less, with a coefficient's size taken as at least 86 μV/K and at most 500.", "The highest power factor is sought among the dopings of 10¹⁷ to 10²¹ per cm³ that give the coefficient the carriers' own sign, and leave the Fermi level within 0.5 eV of the gap. At 300, 600 and 900 K it is still rising at one of those limits. At 300 K its coefficient is under 100 μV/K in size, so the carriers' own conduction of heat would leave a poor thermoelectric.", "The remaining notes are on the crystal's structure and ground state.", "The crystal lies 44 meV per atom above another structure of this formula, one built by analogy with a form of Zr₂N₂S, in space group P6_3/mmc."]}, "run_times": {"this_property": ["r²SCAN+SOC single point with band energies, 3 runs (5 atoms, 144 k-points): from 8 s (bands at 95 k-points) to 12 s (bands at 163 k-points) on 16 vCPUs (AMD EPYC), summing to 29 s.", "r²SCAN+SOC single point with band energies, 3 runs (5 atoms, 144 k-points): from 9 s (bands at 33 k-points) to 20 s (bands at 17 k-points) on 4 vCPUs, summing to 42 s.", "Gaussian-process model of a hybrid's correction to the bands, 4 runs: 1 to 2 s each on 4 vCPUs (Intel Xeon), summing to 6 s.", "HSE06+SOC single point with band energies, 3 runs (5 atoms, 64 k-points, light settings): from 31 s (bands at 27 k-points) to 34 s (bands at 20 k-points) on 16 vCPUs (AMD EPYC), summing to 96 s.", "HSE06+SOC single point with band energies, 2 runs (5 atoms, 64 k-points, light settings): 3.6 min (bands at 198 k-points) and 8.9 min (bands at 197 k-points) on 16 vCPUs (Intel Xeon).", "BoltzTraP2, band interpolation and Boltzmann transport, 2 runs (5 atoms, 5 bands): 32 s (388 irreducible k-points) and 33 s (360 irreducible k-points) on 4 vCPUs (AMD EPYC).", "BoltzTraP2, band interpolation and search for valleys (5 atoms, 5 bands, 360 irreducible k-points): 11 s on 4 vCPUs (AMD EPYC).", "Together these used 4.0 vCPU-hours."]}}